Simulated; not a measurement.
{"formula": "K2CoF4", "space_group": "C2/m", "property": "altermagnetism and spin splitting", "method": {"name": "r²SCAN+U (U = 2.3 eV on Co)", "program": "dft", "known_error": "Its classing of a given order agreed with a second analysis for all 137 antiferromagnets in our tests, so it is as sure as the calculated order and structure."}, "notes": ["In the calculated order, spins are opposed in all of the Co–Co pairs at 4.06 Å and in none at 5.74 Å. The real crystal's pattern can be another.", "The remaining notes are on the crystal's structure and ground state.", "In our tests on five chlorides and bromides, the gap in r²SCAN with a U was up to 1.5 eV too narrow. We have tested no fluoride, whose gap may be several eV too narrow.", "r²SCAN+U can choose the wrong magnetic order, or give one to a crystal that really has none.", "With a U, an order of the d orbitals can distort a crystal far more than it really does."], "values": {"is_altermagnet": false, "largest_spin_moment_within_a_sphere_μB": 2.62}, "structure": {"cell": {"a": 5.738, "b": 5.749, "c": 7.132, "beta": 113.69}, "sites": [["K", "4i", 0.3528, 0, 0.7103], ["Co", "2a", 0, 0, 0], ["F", "4e", 0.25, 0.25, 0], ["F", "4i", 0.1527, 0, 0.3111]], "relaxed_in": "r²SCAN+U (U = 2.3 eV on Co)", "starting_structure": "a calculated one from the Materials Project"}, "ground_state": {"method": "r²SCAN+U", "program": "dft", "energy_above_hull_meV_per_atom": 0, "magnetic_order": "antiferromagnetic"}, "notes_on_the_results": {"notes": ["It isn't an altermagnet, since a translation takes one spin's atoms to the other's, which makes the two spins' bands the same at every k-point. None of the orders that were searched is one.", "The remaining notes are on the crystal's structure and ground state.", "The crystal's structure is within 0.1 Å of space group I4/mmm.", "The crystal's relaxation began in space group I4/mmm with 7 atoms in the primitive cell, and didn't keep that symmetry."]}}